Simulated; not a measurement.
{"formula": "Pr5CuBi3", "space_group": "P6_3/mcm", "property": "Bader charges", "method": {"name": "r²SCAN+rVV10, with Bader's analysis of the density", "program": "our DFT code", "known_error": "In our tests on ten compounds of lanthanides with 4f in the core, our DFT code's charge on the lanthanide was 0.03 to 0.08 e higher than VASP's, and no other element's differed by more."}, "notes": ["Sites are numbered by element in the order of the structure's list, and are given only where an element's atoms differ by 0.05 e or more.", "A Bader charge is not an oxidation state: in a salt it's usually smaller, and in an alloy it also counts how the atoms share the space.", "Our own script averages the atoms' charges, and gives any maximum of the density on a bond between two like atoms of a non-metal or metalloid to those atoms.", "Electrons between the atoms, as in an electride, count as an atom's unless the density has a maximum there.", "The values leave out spin–orbit coupling.", "The remaining notes are on the crystal's structure and ground state.", "Pr is calculated as trivalent, with its 4f electrons held in the core, so their moment and levels are left out. Its PAW file is pslibrary's, regenerated with an added f projector that was set by agreement with VASP.", "The ground state's values with spin–orbit coupling are our DFT code's without it, plus the changes that VASP finds in r²SCAN, since our DFT code can't add it with our PAW files that hold 4f electrons in the core."], "caution": "The crystal's structure or ground state is in some doubt; see the notes after the results.", "values": {"mean_charges_e": {"Pr": 1.18, "Cu": -1.08, "Bi": -1.6}, "charges_of_unlike_sites_e": {"Pr1": 0.97, "Pr2": 1.31}, "mean_basin_volumes_Å3": {"Pr": 24.3, "Cu": 23.5, "Bi": 40.3}}, "structure": {"cell": {"a": 9.659, "c": 6.585}, "sites": [["Pr", "4d", "1/3", "2/3", 0], ["Pr", "6g", 0.2559, 0, 0.25], ["Cu", "2b", 0, 0, 0], ["Bi", "6g", 0.6165, 0, 0.25]], "relaxed_in": "r²SCAN+rVV10", "starting_structure": "a calculated one from the Materials Project"}, "ground_state": {"method": "r²SCAN+rVV10", "program": "our DFT code", "energy_above_hull_meV_per_atom": 18, "magnetic_order_without_4f_moments": "ferrimagnetic"}, "notes_on_the_results": {"notes": ["The remaining notes are on the crystal's structure and ground state.", "DFT often gives a metal weak moments, outside its 4f shells, that the real one lacks, so this one's may not be real. In the real crystal, ordered 4f spins can induce such weak moments, and set their order."]}, "run_times": {"this_property": ["Our DFT code, r²SCAN+rVV10 single point with Bader charges (36 atoms, 100 k-points, spin-polarised): 6.5 min on 16 vCPUs (AMD EPYC)."]}}